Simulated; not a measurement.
{"formula": "AgZn2AlS4", "space_group": "I-42m", "property": "point defect", "of": {"defect": "Sr on Ag's site"}, "method": {"name": "HSE06 supercell at one k-point, with the atoms held where r²SCAN left them after a search in PBEsol, and corrected for its size", "program": "VASP 6.6.1, with our DFT code for the band gap and the permittivities, and pydefect 0.10.1 for the correction", "known_error": "Twenty donors' levels were 0.13 eV from measured ones on average, but the eight deeper than 0.1 eV were 0.3 off and the worst 1.2."}, "notes": ["Charges from +1 to −1 were calculated, in a supercell of 48 atoms whose images lie 10.2 Å apart. There, at one mean-value k-point, away from Γ, VASP relaxed nine defect structures with PBEsol, and then, with r²SCAN, the best at each charge that the defect held. A relaxation stops, often at its first step in the second functional, once it is predicted to gain under 4 meV more in the first or 8 meV in the second, and that gain is counted. One that runs out of steps may have up to 50 meV left. The size correction (after Kumagai and Oba) uses a static permittivity of 8.1 to 8.3 by axis.", "Only the nearest neighbours are listed, so longer bonds may be left out.", "The remaining notes are on the crystal's structure and ground state.", "r²SCAN puts Cu's and Ag's filled d levels too high, so such a compound's gap is typically 0.6 to 1.1 eV too narrow, and can close."], "caution": "Some of these results are doubtful; see the notes after them.", "values": {"host_band_gap_eV": 3.09, "stable_charges": [1, 0], "transition_levels": [{"charges": "+1/0", "above_valence_band_eV": 3.04, "below_conduction_band_eV": 0.04, "kind": "shallow donor"}]}, "structure": {"cell": {"a": 5.538, "c": 10.63}, "sites": [["Ag", "2a", 0, 0, 0], ["Zn", "4d", 0, 0.5, 0.25], ["Al", "2b", 0, 0, 0.5], ["S", "8i", 0.2292, 0.2292, 0.3711]], "relaxed_in": "r²SCAN", "starting_structure": "a calculated one from the Alexandria database"}, "ground_state": {"method": "r²SCAN", "program": "our DFT code", "energy_above_hull_meV_per_atom": 13, "magnetic_order": "none"}, "notes_on_the_results": {"notes": ["VASP then ran HSE06 on three of the defect's structures and on the perfect cell, with the atoms held. Those are the states that were stable in r²SCAN or might become so, and the hybrid hasn't tested any other charge. The valence-band top is the perfect cell's highest level, moved by r²SCAN's step from its k-point to the true top, and the gap of 3.1 eV is HSE06's by our DFT code.", "As the Fermi level rises through the gap, the defect's charge goes from +1 to 0. (+1/0) is shallow: no deeper state of its electron was found, and a hydrogen-like model with a calculated band mass of 0.23 free-electron masses binds it by roughly 0.045 eV. No negative state was found to be stable in the gap (though the crossing (+1/−1) lies only 0.29 eV inside the conduction band).", "Counting from the valence-band top, the study from r²SCAN's energies, in the same gap, has (+1/0) shallow, about 0.045 eV from the conduction-band bottom by a hydrogen-like model.", "At a charge of +1, it has 4 S at 2.78 Å, where Ag had 4 S at 2.52 Å.", "In HSE06 some of the charge is in a band at a charge of 0, so that state is left out.", "At a charge of −1 the extra electrons spread widely from each of the search's usual starting structures that settled in PBEsol, whose conduction band lies too low. So four distorted starting structures were relaxed again at a k-point where that band lies 0.66 eV higher. The lowest structure that kept those electrons localised was relaxed in r²SCAN at the usual k-point, and kept them there too.", "These further numbers aren't settled. A state at a charge of 0 isn't counted, since some of the charge is in a band. If it is counted, then by HSE06's own states, at +1, 0 and −1, (+1/0) lies 0.50 eV inside the conduction band. The energy of so spread an electron depends on the cell. At its one k-point, the perfect crystal's lowest empty level lies 0.93 eV above the conduction-band bottom, and the electron gains up to 0.13 eV by exchange with itself.", "A shallow level's depth isn't the hybrid's own, since the model takes its mass and permittivity from the study in r²SCAN. HSE06 often makes so wide a gap too narrow, by a few tenths of an eV or, in the widest, by over 2 eV, so levels may lie further from one edge or both than is given, and one just inside the true gap may be missed."]}, "run_times": {"this_property": ["Our DFT code, r²SCAN single point (8 atoms, 75 k-points): 6 s on 4 vCPUs (AMD EPYC).", "Our DFT code, HSE06 single point with band energies (8 atoms, 75 k-points, bands at 3 k-points): 30 s on 16 vCPUs (AMD EPYC).", "Our DFT code, r²SCAN single point with band energies (8 atoms, 147 k-points, bands at 4 k-points): 8 s on 4 vCPUs (AMD EPYC).", "Our DFT code, r²SCAN DFPT Γ-point phonons, permittivity and Born charges with their ground state (8 atoms, 5×5×5 k-mesh, further k-points of its own for the field's response): 22 s on 16 vCPUs (AMD EPYC).", "pydefect, finite-size charge corrections, 11 runs: 2 to 4 s each on 4 vCPUs (AMD EPYC), summing to 33 s.", "Its runs, timed or not, include those on the perfect crystal, and the semilocal search for the defect's structures."]}}